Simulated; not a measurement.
{"series": "Ions by the loss of hmds from MH2(hmds), in the gas", "what_changes": "the central atom, M", "about": "These values are gathered from the members' own records, and the series may have further members that aren't given here. A pair of members is compared in the methods that have both. The methods disagree on it if two put it in opposite orders, each by more than any stated margin, and it's otherwise too close to tell if one is within that margin. Signs are counted likewise. A percentage is null where the mean size is within the margin. Agreement between methods doesn't show that they're right.", "quantities": [{"quantity": "the threshold at 0 K of dissociative attachment, with the electron on what is lost, in eV", "methods_and_checks": ["A threshold is the least energy that an electron has to bring for the parts at rest, with no barrier or resonance calculated, and a negative one means that the step gives out energy. Single points in PySCF, in a triple-zeta basis with diffuse functions (quadruple zeta for CCSD(T)), on ωB97X-D3(BJ) structures, with a shared spin–orbit shift and, unless the value is vertical, zero-point energy. A member may never have been made. Each ion has the lowest form that any start reached. Other isomers weren't searched for, and may lie lower. Thresholds of attachment aren't checked against measurements."], "members": [{"member": "e⁻ + AlH2(hmds) → AlH2 + hmds⁻", "ωB97M-V": 2.25, "PBE0-D3(BJ)": 2.14, "r²SCAN-D4": 2.03, "B2GP-PLYP-D3(BJ)": 2.23}, {"member": "e⁻ + GaH2(hmds) → GaH2 + hmds⁻", "ωB97M-V": 1.5, "PBE0-D3(BJ)": 1.53, "r²SCAN-D4": 1.42, "B2GP-PLYP-D3(BJ)": 1.66}, {"member": "e⁻ + InH2(hmds) → InH2 + hmds⁻", "ωB97M-V": 0.92, "PBE0-D3(BJ)": 0.92, "r²SCAN-D4": 0.8, "B2GP-PLYP-D3(BJ)": 1.06}, {"member": "e⁻ + PH2(hmds) → PH2 + hmds⁻", "ωB97M-V": 0.83, "PBE0-D3(BJ)": 0.85, "r²SCAN-D4": 0.61, "B2GP-PLYP-D3(BJ)": 0.79}, {"member": "e⁻ + AsH2(hmds) → AsH2 + hmds⁻", "ωB97M-V": 0.3, "PBE0-D3(BJ)": 0.4, "r²SCAN-D4": 0.19, "B2GP-PLYP-D3(BJ)": 0.38}], "agreement": {"margin": 0.05, "all methods": {"on_each_member's_sign": {"agree": 5, "disagree": 0}, "on_each_pair's_order": {"agree": 10, "disagree": 0}}, "PBE0-D3(BJ) against ωB97M-V": {"on_each_member's_sign": {"agree": 5, "disagree": 0}, "on_each_pair's_order": {"agree": 10, "disagree": 0}, "mean_difference": 0.008, "mean_absolute_difference_as_percent_of_the_mean_size": 4.5, "mean_absolute_difference_in_changes_between_members_as_percent_of_their_mean_size": 9.8}, "r²SCAN-D4 against ωB97M-V": {"on_each_member's_sign": {"agree": 5, "disagree": 0}, "on_each_pair's_order": {"agree": 10, "disagree": 0}, "mean_difference": -0.15, "mean_absolute_difference_as_percent_of_the_mean_size": 12.9, "mean_absolute_difference_in_changes_between_members_as_percent_of_their_mean_size": 8.5}, "B2GP-PLYP-D3(BJ) against ωB97M-V": {"on_each_member's_sign": {"agree": 5, "disagree": 0}, "on_each_pair's_order": {"agree": 10, "disagree": 0}, "mean_difference": 0.064, "mean_absolute_difference_as_percent_of_the_mean_size": 7.6, "mean_absolute_difference_in_changes_between_members_as_percent_of_their_mean_size": 12.3}}}, {"quantity": "the threshold at 0 K of dissociative ionisation, in eV", "methods_and_checks": ["A threshold is the least energy that an electron has to bring for the parts at rest, with no barrier or resonance calculated, and a negative one means that the step gives out energy. Single points in PySCF, in a triple-zeta basis with diffuse functions (quadruple zeta for CCSD(T)), on ωB97X-D3(BJ) structures, with a shared spin–orbit shift and, unless the value is vertical, zero-point energy. A member may never have been made. Each ion has the lowest form that any start reached. Other isomers weren't searched for, and may lie lower. The check that follows covers only the members that are marked as within it. On 16 measured thresholds of dissociative ionisation (of halomethanes, three hydrides and three carbonyls), ωB97M-V is off by a mean of 0.25 eV (2.1%), which passes the limit of 3% that was set beforehand, as do its trends."], "members": [{"member": "e⁻ + AlH2(hmds) → AlH2⁺ + hmds + 2 e⁻", "ωB97M-V": 11.82, "PBE0-D3(BJ)": 11.79, "r²SCAN-D4": 11.77, "B2GP-PLYP-D3(BJ)": 11.91}, {"member": "e⁻ + GaH2(hmds) → GaH2⁺ + hmds + 2 e⁻", "ωB97M-V": 11.06, "PBE0-D3(BJ)": 11.01, "r²SCAN-D4": 11.03, "B2GP-PLYP-D3(BJ)": 11.23}, {"member": "e⁻ + InH2(hmds) → InH2⁺ + hmds + 2 e⁻", "ωB97M-V": 10.18, "PBE0-D3(BJ)": 10.07, "r²SCAN-D4": 10.05, "B2GP-PLYP-D3(BJ)": 10.33}, {"member": "e⁻ + PH2(hmds) → PH2⁺ + hmds + 2 e⁻", "ωB97M-V": 13.12, "PBE0-D3(BJ)": 13.28, "r²SCAN-D4": 13.21, "B2GP-PLYP-D3(BJ)": 13.21}, {"member": "e⁻ + AsH2(hmds) → AsH2⁺ + hmds + 2 e⁻", "ωB97M-V": 12.21, "PBE0-D3(BJ)": 12.33, "r²SCAN-D4": 12.31, "B2GP-PLYP-D3(BJ)": 12.35}], "agreement": {"margin": 0.05, "all methods": {"on_each_member's_sign": {"agree": 5, "disagree": 0}, "on_each_pair's_order": {"agree": 10, "disagree": 0}}, "PBE0-D3(BJ) against ωB97M-V": {"on_each_member's_sign": {"agree": 5, "disagree": 0}, "on_each_pair's_order": {"agree": 10, "disagree": 0}, "mean_difference": 0.018, "mean_absolute_difference_as_percent_of_the_mean_size": 0.8, "mean_absolute_difference_in_changes_between_members_as_percent_of_their_mean_size": 10.1}, "r²SCAN-D4 against ωB97M-V": {"on_each_member's_sign": {"agree": 5, "disagree": 0}, "on_each_pair's_order": {"agree": 10, "disagree": 0}, "mean_difference": -0.004, "mean_absolute_difference_as_percent_of_the_mean_size": 0.7, "mean_absolute_difference_in_changes_between_members_as_percent_of_their_mean_size": 8.5}, "B2GP-PLYP-D3(BJ) against ωB97M-V": {"on_each_member's_sign": {"agree": 5, "disagree": 0}, "on_each_pair's_order": {"agree": 10, "disagree": 0}, "mean_difference": 0.128, "mean_absolute_difference_as_percent_of_the_mean_size": 1.1, "mean_absolute_difference_in_changes_between_members_as_percent_of_their_mean_size": 3.1}}}, {"quantity": "the threshold at 0 K of dissociative attachment, with the electron on what remains, in eV", "methods_and_checks": ["A threshold is the least energy that an electron has to bring for the parts at rest, with no barrier or resonance calculated, and a negative one means that the step gives out energy. Single points in PySCF, in a triple-zeta basis with diffuse functions (quadruple zeta for CCSD(T)), on ωB97X-D3(BJ) structures, with a shared spin–orbit shift and, unless the value is vertical, zero-point energy. A member may never have been made. Each ion has the lowest form that any start reached. Other isomers weren't searched for, and may lie lower. Thresholds of attachment aren't checked against measurements."], "members": [{"member": "e⁻ + AlH2(hmds) → AlH2⁻ + hmds", "ωB97M-V": 3.74, "PBE0-D3(BJ)": 3.58, "r²SCAN-D4": 3.55, "B2GP-PLYP-D3(BJ)": 3.93}, {"member": "e⁻ + GaH2(hmds) → GaH2⁻ + hmds", "ωB97M-V": 2.92, "PBE0-D3(BJ)": 2.85, "r²SCAN-D4": 2.76, "B2GP-PLYP-D3(BJ)": 3.21}, {"member": "e⁻ + InH2(hmds) → InH2⁻ + hmds", "ωB97M-V": 2.17, "PBE0-D3(BJ)": 2.04, "r²SCAN-D4": 1.94, "B2GP-PLYP-D3(BJ)": 2.36}, {"member": "e⁻ + PH2(hmds) → PH2⁻ + hmds", "ωB97M-V": 2.21, "PBE0-D3(BJ)": 2.14, "r²SCAN-D4": 1.93, "B2GP-PLYP-D3(BJ)": 2.31}, {"member": "e⁻ + AsH2(hmds) → AsH2⁻ + hmds", "ωB97M-V": 1.72, "PBE0-D3(BJ)": 1.67, "r²SCAN-D4": 1.48, "B2GP-PLYP-D3(BJ)": 1.87}], "agreement": {"margin": 0.05, "all methods": {"on_each_member's_sign": {"agree": 5, "disagree": 0}, "on_each_pair's_order": {"agree": 9, "disagree": 0, "too_close_to_tell": 1}}, "PBE0-D3(BJ) against ωB97M-V": {"on_each_member's_sign": {"agree": 5, "disagree": 0}, "on_each_pair's_order": {"agree": 9, "disagree": 0, "too_close_to_tell": 1}, "mean_difference": -0.096, "mean_absolute_difference_as_percent_of_the_mean_size": 3.8, "mean_absolute_difference_in_changes_between_members_as_percent_of_their_mean_size": 5.8}, "r²SCAN-D4 against ωB97M-V": {"on_each_member's_sign": {"agree": 5, "disagree": 0}, "on_each_pair's_order": {"agree": 9, "disagree": 0, "too_close_to_tell": 1}, "mean_difference": -0.22, "mean_absolute_difference_as_percent_of_the_mean_size": 8.6, "mean_absolute_difference_in_changes_between_members_as_percent_of_their_mean_size": 6.1}, "B2GP-PLYP-D3(BJ) against ωB97M-V": {"on_each_member's_sign": {"agree": 5, "disagree": 0}, "on_each_pair's_order": {"agree": 9, "disagree": 0, "too_close_to_tell": 1}, "mean_difference": 0.184, "mean_absolute_difference_as_percent_of_the_mean_size": 7.2, "mean_absolute_difference_in_changes_between_members_as_percent_of_their_mean_size": 8.8}}}]}